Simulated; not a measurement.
{"series": "On β-ZrF₄(100), AlCl(CH₃)₂ hands one CH₃ after another to one Zr atom", "what_changes": "the number that the atom has already", "about": "These values are gathered from the members' own records, and the series may have further members that aren't given here. A pair of members is compared in the methods that have both. The methods disagree on it if two put it in opposite orders, each by more than any stated margin, and it's otherwise too close to tell if one is within that margin. Signs are counted likewise. A percentage is null where the mean size is within the margin. Agreement between methods doesn't show that they're right.", "quantities": [{"quantity": "the barrier from the lowest earlier minimum on the surface to the saddle, in eV", "methods_and_checks": ["A model of a step in thermal atomic layer etching. Materials and reagents are varied systematically, so this pair needn't be a known or workable etch. A star marks what is bound to the surface. Each gas is the one written molecule, though some would condense or form dimers, as those of Al and Ga do strongly. Plane-wave PAW DFT on slabs in the DFT code, with no zero-point terms. A learned potential proposed the structures, r²SCAN+rVV10 converged them, and any other method is a single point on those. This sort missed our check against the temperatures at which chlorosilanes begin to exchange Cl for F on fluoride powders, which tests only an order. Over 14 cases, the path's highest point over the free reagent in r²SCAN+rVV10 put 16 of 22 like pairs (73%) in the measured order, where the mark was 75% and chance gives 50%. No other reagent or sort of surface was tested. Si(CH₃)₄, which doesn't react, lay above SiCl₄ on 5 of the 5 fluorides that have both values, where the mark was 5 of 6. No single step's measured barrier was found. RPBE has no dispersion term, so can put a state that dispersion binds, as it does a large adsorbed molecule, far too high. The methods' agreement is therefore also counted without it. A search with twice the effort and another seed led DFT to a highest saddle or a product over 0.1 eV lower in 8 of 28 repeated cases (by up to 1.19 eV), and to another sort of outcome in 3. On bare oxides alone, it found a lower one in 4 of 7. "], "members": [{"member": "0", "note": "F* + AlCl(CH₃)₂ → CH₃* + AlFCl(CH₃). Al goes to a terminal F of the same Zr atom. The Al–F bond is already made at the path's start, and its forming may have a barrier. In r²SCAN+rVV10 this path's own products lie 1.3 eV above the saddle. No path was converged up to one of its minima, so a higher saddle may lie there. Its own record lists a doubt. It counts from the gas bound at another site.", "r²SCAN+rVV10": 0.9, "HSE06-D3(BJ)": 0.93, "rev-vdW-DF2": 0.9, "RPBE": 0.87, "ωB97M-V": 0.89}, {"member": "1", "note": "F* + AlCl(CH₃)₂ → CH₃* + AlFCl(CH₃). Al goes to a terminal F that isn't bonded to that Zr atom. Another pose relaxed to a reacted state, so there may be an easier way. The Al–F bond is already made at the path's start, and its forming may have a barrier. In r²SCAN+rVV10 this path's own products lie 1.6 eV above the saddle. No path was converged up to one of its minima, so a higher saddle may lie there. Its own record lists a doubt. It counts from the gas bound at another site. ", "r²SCAN+rVV10": 1.07, "HSE06-D3(BJ)": 1.25, "rev-vdW-DF2": 1.12, "RPBE": 1.53, "ωB97M-V": 1.07}, {"member": "2", "note": "F* + AlCl(CH₃)₂ → CH₃* + AlFCl(CH₃). Al goes to a bridging F that isn't bonded to that Zr atom. The path's last stretch only trades one F for another, and may not be needed. In r²SCAN+rVV10 this path's own products lie 0.7 eV above the saddle. No path was converged up to one of its minima, so a higher saddle may lie there. In r²SCAN+rVV10 another proposed path, which wasn't followed, has a saddle 0.3 eV lower. Once the gas had left, the ligand moved to another atom. The forms with several ligands are from one search alone. Its path's highest saddle is another motion's."}], "agreement": {"margin": 0.03, "all methods but RPBE": {"on_each_member's_sign": {"agree": 2, "disagree": 0}, "on_each_pair's_order": {"agree": 1, "disagree": 0}}, "all methods": {"on_each_member's_sign": {"agree": 2, "disagree": 0}, "on_each_pair's_order": {"agree": 1, "disagree": 0}}, "HSE06-D3(BJ) against r²SCAN+rVV10": {"on_each_member's_sign": {"agree": 2, "disagree": 0}, "on_each_pair's_order": {"agree": 1, "disagree": 0}, "mean_difference": 0.105, "mean_absolute_difference_as_percent_of_the_mean_size": 10.7, "mean_absolute_difference_in_changes_between_members_as_percent_of_their_mean_size": 88.2}, "rev-vdW-DF2 against r²SCAN+rVV10": {"on_each_member's_sign": {"agree": 2, "disagree": 0}, "on_each_pair's_order": {"agree": 1, "disagree": 0}, "mean_difference": 0.025, "mean_absolute_difference_as_percent_of_the_mean_size": 2.5, "mean_absolute_difference_in_changes_between_members_as_percent_of_their_mean_size": 29.4}, "ωB97M-V against r²SCAN+rVV10": {"on_each_member's_sign": {"agree": 2, "disagree": 0}, "on_each_pair's_order": {"agree": 1, "disagree": 0}, "mean_difference": -0.005, "mean_absolute_difference_as_percent_of_the_mean_size": 0.5, "mean_absolute_difference_in_changes_between_members_as_percent_of_their_mean_size": 5.9}, "RPBE against r²SCAN+rVV10": {"on_each_member's_sign": {"agree": 2, "disagree": 0}, "on_each_pair's_order": {"agree": 1, "disagree": 0}, "mean_difference": 0.215, "mean_absolute_difference_as_percent_of_the_mean_size": 24.9, "mean_absolute_difference_in_changes_between_members_as_percent_of_their_mean_size": 288.2}}}, {"quantity": "the saddle's energy from the gas, in eV", "methods_and_checks": ["A model of a step in thermal atomic layer etching. Materials and reagents are varied systematically, so this pair needn't be a known or workable etch. A star marks what is bound to the surface. Each gas is the one written molecule, though some would condense or form dimers, as those of Al and Ga do strongly. Plane-wave PAW DFT on slabs in the DFT code, with no zero-point terms. A learned potential proposed the structures, r²SCAN+rVV10 converged them, and any other method is a single point on those. This sort missed our check against the temperatures at which chlorosilanes begin to exchange Cl for F on fluoride powders, which tests only an order. Over 14 cases, the path's highest point over the free reagent in r²SCAN+rVV10 put 16 of 22 like pairs (73%) in the measured order, where the mark was 75% and chance gives 50%. No other reagent or sort of surface was tested. Si(CH₃)₄, which doesn't react, lay above SiCl₄ on 5 of the 5 fluorides that have both values, where the mark was 5 of 6. No single step's measured barrier was found. RPBE has no dispersion term, so can put a state that dispersion binds, as it does a large adsorbed molecule, far too high. The methods' agreement is therefore also counted without it. A search with twice the effort and another seed led DFT to a highest saddle or a product over 0.1 eV lower in 8 of 28 repeated cases (by up to 1.19 eV), and to another sort of outcome in 3. On bare oxides alone, it found a lower one in 4 of 7. "], "members": [{"member": "0", "note": "F* + AlCl(CH₃)₂ → CH₃* + AlFCl(CH₃). Al goes to a terminal F of the same Zr atom. The Al–F bond is already made at the path's start, and its forming may have a barrier. In r²SCAN+rVV10 this path's own products lie 1.3 eV above the saddle. No path was converged up to one of its minima, so a higher saddle may lie there. Its own record lists a doubt.", "r²SCAN+rVV10": -0.92, "HSE06-D3(BJ)": -0.81, "rev-vdW-DF2": -0.56, "RPBE": 0.48, "ωB97M-V": -0.89}, {"member": "1", "note": "F* + AlCl(CH₃)₂ → CH₃* + AlFCl(CH₃). Al goes to a terminal F that isn't bonded to that Zr atom. Another pose relaxed to a reacted state, so there may be an easier way. The Al–F bond is already made at the path's start, and its forming may have a barrier. In r²SCAN+rVV10 this path's own products lie 1.6 eV above the saddle. No path was converged up to one of its minima, so a higher saddle may lie there. Its own record lists a doubt. ", "r²SCAN+rVV10": -0.7, "HSE06-D3(BJ)": -0.44, "rev-vdW-DF2": -0.27, "RPBE": 1.31, "ωB97M-V": -0.67}, {"member": "2", "note": "F* + AlCl(CH₃)₂ → CH₃* + AlFCl(CH₃). Al goes to a bridging F that isn't bonded to that Zr atom. The path's last stretch only trades one F for another, and may not be needed. In r²SCAN+rVV10 this path's own products lie 0.7 eV above the saddle. No path was converged up to one of its minima, so a higher saddle may lie there. In r²SCAN+rVV10 another proposed path, which wasn't followed, has a saddle 0.3 eV lower. Once the gas had left, the ligand moved to another atom. The forms with several ligands are from one search alone. Its path's highest saddle is another motion's."}], "agreement": {"margin": 0.03, "all methods but RPBE": {"on_each_member's_sign": {"agree": 2, "disagree": 0}, "on_each_pair's_order": {"agree": 1, "disagree": 0}}, "all methods": {"on_each_member's_sign": {"agree": 0, "disagree": 2}, "on_each_pair's_order": {"agree": 1, "disagree": 0}}, "HSE06-D3(BJ) against r²SCAN+rVV10": {"on_each_member's_sign": {"agree": 2, "disagree": 0}, "on_each_pair's_order": {"agree": 1, "disagree": 0}, "mean_difference": 0.185, "mean_absolute_difference_as_percent_of_the_mean_size": 22.8, "mean_absolute_difference_in_changes_between_members_as_percent_of_their_mean_size": 68.2}, "rev-vdW-DF2 against r²SCAN+rVV10": {"on_each_member's_sign": {"agree": 2, "disagree": 0}, "on_each_pair's_order": {"agree": 1, "disagree": 0}, "mean_difference": 0.395, "mean_absolute_difference_as_percent_of_the_mean_size": 48.8, "mean_absolute_difference_in_changes_between_members_as_percent_of_their_mean_size": 31.8}, "ωB97M-V against r²SCAN+rVV10": {"on_each_member's_sign": {"agree": 2, "disagree": 0}, "on_each_pair's_order": {"agree": 1, "disagree": 0}, "mean_difference": 0.03, "mean_absolute_difference_as_percent_of_the_mean_size": 3.7, "mean_absolute_difference_in_changes_between_members_as_percent_of_their_mean_size": 0.0}, "RPBE against r²SCAN+rVV10": {"on_each_member's_sign": {"agree": 0, "disagree": 2}, "on_each_pair's_order": {"agree": 1, "disagree": 0}, "mean_difference": 1.7, "mean_absolute_difference_as_percent_of_the_mean_size": 210.5, "mean_absolute_difference_in_changes_between_members_as_percent_of_their_mean_size": 277.3}}}, {"quantity": "the adsorption energy, in eV", "methods_and_checks": ["A model of a step in thermal atomic layer etching. Materials and reagents are varied systematically, so this pair needn't be a known or workable etch. A star marks what is bound to the surface. Each gas is the one written molecule, though some would condense or form dimers, as those of Al and Ga do strongly. Plane-wave PAW DFT on slabs in the DFT code, with no zero-point terms. A learned potential proposed the structures, r²SCAN+rVV10 converged them, and any other method is a single point on those. This sort missed our check against the temperatures at which chlorosilanes begin to exchange Cl for F on fluoride powders, which tests only an order. Over 14 cases, the path's highest point over the free reagent in r²SCAN+rVV10 put 16 of 22 like pairs (73%) in the measured order, where the mark was 75% and chance gives 50%. No other reagent or sort of surface was tested. Si(CH₃)₄, which doesn't react, lay above SiCl₄ on 5 of the 5 fluorides that have both values, where the mark was 5 of 6. No single step's measured barrier was found. RPBE has no dispersion term, so can put a state that dispersion binds, as it does a large adsorbed molecule, far too high. The methods' agreement is therefore also counted without it. A search with twice the effort and another seed led DFT to a highest saddle or a product over 0.1 eV lower in 8 of 28 repeated cases (by up to 1.19 eV), and to another sort of outcome in 3. On bare oxides alone, it found a lower one in 4 of 7. "], "members": [{"member": "0", "note": "F* + AlCl(CH₃)₂ → CH₃* + AlFCl(CH₃). The gas is bound as an adduct, by its Al to the surface's F. Its own record lists a doubt.", "r²SCAN+rVV10": -1.81, "HSE06-D3(BJ)": -1.74, "rev-vdW-DF2": -1.46, "RPBE": -0.39, "ωB97M-V": -1.78}, {"member": "1", "note": "F* + AlCl(CH₃)₂ → CH₃* + AlFCl(CH₃). The gas is bound as an adduct, by its Al to the surface's F. Its own record lists a doubt.", "r²SCAN+rVV10": -1.77, "HSE06-D3(BJ)": -1.69, "rev-vdW-DF2": -1.38, "RPBE": -0.22, "ωB97M-V": -1.73}, {"member": "2", "note": "F* + AlCl(CH₃)₂ → CH₃* + AlFCl(CH₃). The gas is bound as an adduct, by its Al to the surface's F. Once the gas had left, the ligand moved to another atom. The forms with several ligands are from one search alone. Its own record lists a doubt.", "HSE06-D3(BJ)": -1.48, "rev-vdW-DF2": -1.26, "RPBE": -0.07, "ωB97M-V": -1.62}]}, {"quantity": "the reaction energy, in eV", "methods_and_checks": ["A model of a step in thermal atomic layer etching. Materials and reagents are varied systematically, so this pair needn't be a known or workable etch. A star marks what is bound to the surface. Each gas is the one written molecule, though some would condense or form dimers, as those of Al and Ga do strongly. Plane-wave PAW DFT on slabs in the DFT code, with no zero-point terms. A learned potential proposed the structures, r²SCAN+rVV10 converged them, and any other method is a single point on those. This sort missed our check against the temperatures at which chlorosilanes begin to exchange Cl for F on fluoride powders, which tests only an order. Over 14 cases, the path's highest point over the free reagent in r²SCAN+rVV10 put 16 of 22 like pairs (73%) in the measured order, where the mark was 75% and chance gives 50%. No other reagent or sort of surface was tested. Si(CH₃)₄, which doesn't react, lay above SiCl₄ on 5 of the 5 fluorides that have both values, where the mark was 5 of 6. No single step's measured barrier was found. RPBE has no dispersion term, so can put a state that dispersion binds, as it does a large adsorbed molecule, far too high. The methods' agreement is therefore also counted without it. A search with twice the effort and another seed led DFT to a highest saddle or a product over 0.1 eV lower in 8 of 28 repeated cases (by up to 1.19 eV), and to another sort of outcome in 3. On bare oxides alone, it found a lower one in 4 of 7. "], "members": [{"member": "0", "note": "F* + AlCl(CH₃)₂ → CH₃* + AlFCl(CH₃). Its own record lists a doubt.", "r²SCAN+rVV10": 0.4, "HSE06-D3(BJ)": 0.39, "rev-vdW-DF2": 0.46, "RPBE": 0.61, "ωB97M-V": 0.41}, {"member": "1", "note": "F* + AlCl(CH₃)₂ → CH₃* + AlFCl(CH₃). The forms with several ligands are from one search alone. The surface after is in the lowest form that was found with the ligand on that atom, and not the path's own. With 2 CH₃, a form with a ligand on a neighbouring atom may lie lower. Its own record lists a doubt.", "r²SCAN+rVV10": 0.61, "rev-vdW-DF2": 0.61, "RPBE": 0.76, "HSE06-D3(BJ)": 0.6, "ωB97M-V": 0.58}, {"member": "2", "note": "No reliable value was found."}], "agreement": {"margin": 0.03, "all methods but RPBE": {"on_each_member's_sign": {"agree": 2, "disagree": 0}, "on_each_pair's_order": {"agree": 1, "disagree": 0}}, "all methods": {"on_each_member's_sign": {"agree": 2, "disagree": 0}, "on_each_pair's_order": {"agree": 1, "disagree": 0}}, "HSE06-D3(BJ) against r²SCAN+rVV10": {"on_each_member's_sign": {"agree": 2, "disagree": 0}, "on_each_pair's_order": {"agree": 1, "disagree": 0}, "mean_difference": -0.01, "mean_absolute_difference_as_percent_of_the_mean_size": 2.0, "mean_absolute_difference_in_changes_between_members_as_percent_of_their_mean_size": 0.0}, "rev-vdW-DF2 against r²SCAN+rVV10": {"on_each_member's_sign": {"agree": 2, "disagree": 0}, "on_each_pair's_order": {"agree": 1, "disagree": 0}, "mean_difference": 0.03, "mean_absolute_difference_as_percent_of_the_mean_size": 5.9, "mean_absolute_difference_in_changes_between_members_as_percent_of_their_mean_size": 28.6}, "ωB97M-V against r²SCAN+rVV10": {"on_each_member's_sign": {"agree": 2, "disagree": 0}, "on_each_pair's_order": {"agree": 1, "disagree": 0}, "mean_difference": -0.01, "mean_absolute_difference_as_percent_of_the_mean_size": 4.0, "mean_absolute_difference_in_changes_between_members_as_percent_of_their_mean_size": 19.0}, "RPBE against r²SCAN+rVV10": {"on_each_member's_sign": {"agree": 2, "disagree": 0}, "on_each_pair's_order": {"agree": 1, "disagree": 0}, "mean_difference": 0.18, "mean_absolute_difference_as_percent_of_the_mean_size": 35.6, "mean_absolute_difference_in_changes_between_members_as_percent_of_their_mean_size": 28.6}}}]}